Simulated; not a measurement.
{"formula": "YCuSn2", "space_group": "P4/nmm", "property": "orbital make-up of the electronic states", "method": {"name": "r²SCAN, with Löwdin's projections of the states", "program": "our DFT code", "known_error": "In our tests on 61 crystals, our DFT code and VASP agreed within 0.05 eV on a centre and 1 point on a share nine times in ten, but another choice of orbitals often changes a share by 10 to 60% of itself, and typically moves a centre by 0.1 eV, or by 0.3 for an early metal's d and 0.7 for a metal's p."}, "notes": ["Our DFT code projects the states on free atoms' orbitals, made orthogonal by Löwdin's method, and our own script averages over energy, so counts and shares are approximate.", "A shell's centre is the mean energy of the middle 80% of its filled states, over all its element's atoms, and its marks are the means around their 10% and 90% points. Its count includes its share of the bonds, so a formally empty shell has one too.", "Energies are from the Fermi level, and states are counted down to −12 eV, or −17 for Y 4d, Sn 5s and Sn 5p. A shell may have gaps between its marks, so its centre is a mean and needn't be a level. Weight in a distant band can pull a mark far out, and the centre too.", "Densities of states are of both spins, and are converged to about 5%, except beside narrow peaks and in dips. Those at the Fermi level are averaged over about 0.1 eV, so beside a steep edge they take in its tail.", "The rest of the states lies in shells that aren't named, such as most elements' outer s, or in no orbital, as between the atoms. Most metals' empty p shells aren't projected on, so their neighbours' counts and shares take in part of that weight.", "The d shell of Y is wide enough to take in part of the neighbours' states, so its weight in the filled states and at the Fermi level can be too high.", "These states are calculated without spin–orbit coupling, which would split Sn 5p.", "The remaining notes are on the crystal's structure and ground state.", "r²SCAN puts grey tin, the reference for Sn, about 0.1 eV per atom too far below white tin, the metal (against the real difference in Mehl et al., arXiv:2010.07168). So a metal's formation energy can be about 0.1 eV too high for each Sn atom, as our fit to measured intermetallics also finds, with a wide scatter. That changes its energy above the hull only where elemental Sn is a competing phase."], "values": {"filled_shells": {"Y 4d": {"electrons_per_atom": 2.3, "centre_eV": -2.26, "lower_mark_eV": -6.9, "upper_mark_eV": -0.4}, "Cu 3d": {"electrons_per_atom": 9.7, "centre_eV": -3.31, "lower_mark_eV": -4.0, "upper_mark_eV": -2.4}, "Sn 5s": {"electrons_per_atom": 1.4, "centre_eV": -7.31, "lower_mark_eV": -9.4, "upper_mark_eV": -2.9}, "Sn 5p": {"electrons_per_atom": 2.8, "centre_eV": -2.58, "lower_mark_eV": -6.1, "upper_mark_eV": -0.6}}, "states_at_the_fermi_level_per_eV_per_atom": 0.45, "mean_states_per_eV_per_atom_in_ranges_from_the_fermi_level": {"−1.5 to 0 eV": 0.58, "−0.3 to 0 eV": 0.48, "0 to 0.3 eV": 0.4, "0 to 1.5 eV": 0.33}, "shares_at_the_fermi_level_percent": {"Sn 5p": 48, "Y 4d": 35, "Cu 3d": 6, "Sn 5s": 4, "the rest": 6}, "states_at_the_fermi_level_per_eV_per_atom_of_its_element": {"Y 4d": 0.63, "Cu 3d": 0.11, "Sn 5s": 0.038, "Sn 5p": 0.43}}, "structure": {"origin_choice": 2, "cell": {"a": 4.351, "c": 9.475}, "sites": [["Y", "2c", 0.25, 0.25, 0.236], ["Cu", "2a", 0.75, 0.25, 0], ["Sn", "2b", 0.75, 0.25, 0.5], ["Sn", "2c", 0.25, 0.25, 0.8413]], "relaxed_in": "r²SCAN", "starting_structure": "a calculated one from the Alexandria database"}, "ground_state": {"method": "r²SCAN", "program": "our DFT code", "energy_above_hull_meV_per_atom": 32, "magnetic_order": "none"}, "notes_on_the_results": {"notes": ["Within 1.5 eV of the Fermi level the density of states, per eV and atom and averaged over about 0.1 eV, is highest (0.74) at −1.30 eV. Within 1.5 eV of the Fermi level it is lowest (0.18) at +1.30 eV."]}, "run_times": {"this_property": ["Our DFT code, r²SCAN single point with density of states (8 atoms, 256 k-points, 1,575-point k-mesh for the density of states): 11 s on 16 vCPUs (AMD EPYC)."]}}